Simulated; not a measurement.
{"formula": "Fe2V4O13", "space_group": "P2_1/c", "property": "magnetic ground state among collinear orders", "method": {"name": "r²SCAN+U (U = 2.5 eV on Fe and 1 eV on V)", "program": "dft", "known_error": "On oxides and halides with a U in our tests, it told rightly whether a magnet has a net moment or is an antiferromagnet in 158 of 184, missed measured ordered moments by 0.3 μB on average, and gave an order to 10 of 11 that really have none. Its competing phases and elements may have used any of our builds. Put on one zero, their energies agreed within 0.13 meV per atom in nine of ten, but about one magnetic run in fifty ended in another state."}, "notes": ["The moments are spins alone, and a site's is that within a sphere whose radius is about 0.4 of its atom's shortest bond.", "A label such as Fe1 counts that element's sites, in the structure's order.", "In our tests on oxides, the gap in r²SCAN with a U missed measured ones by 0.5 eV on average, and was about as often too wide as too narrow."], "caution": "Some of these results are doubtful; see the notes after them.", "structure": {"cell": {"a": 8.383, "b": 9.401, "c": 14.679, "beta": 103.32}, "sites": [["Fe", "4e", 0.0645, -0.0033, 0.2462], ["Fe", "4e", 0.4515, -0.0013, 0.2686], ["V", "4e", 0.11, 0.7707, 0.9213], ["V", "4e", 0.2071, 0.7137, 0.1557], ["V", "4e", 0.2838, 0.209, 0.8414], ["V", "4e", 0.4952, 0.2143, 0.0778], ["O", "4e", 0.033, 0.1146, 0.1303], ["O", "4e", 0.0919, 0.6194, 0.8622], ["O", "4e", 0.0961, 0.141, 0.8234], ["O", "4e", 0.1011, 0.6115, 0.213], ["O", "4e", 0.0979, 0.7369, 0.0378], ["O", "4e", 0.248, 0.6209, 0.7112], ["O", "4e", 0.2658, 0.1134, 0.3044], ["O", "4e", 0.3048, 0.6541, 0.4236], ["O", "4e", 0.3737, 0.2977, 0.4632], ["O", "4e", 0.388, 0.6371, 0.16], ["O", "4e", 0.3934, 0.1178, 0.7803], ["O", "4e", 0.4238, 0.1123, 0.1512], ["O", "4e", 0.489, 0.6193, 0.8838]], "relaxed_in": "r²SCAN+U (U = 2.5 eV on Fe and 1 eV on V)", "starting_structure": "a calculated one from the Materials Project"}, "values": {"magnetic_order": "antiferromagnetic", "kind_of_order_is_decided_in_this_method": true, "net_moment_μB_per_formula_unit": 0.0, "site_moments_μB": {"Fe1": [3.99, -3.99], "Fe2": [3.99, -3.99], "V1": [0.05, -0.05], "V4": [0.04, -0.04], "O1": [0.06, -0.06], "O2": [0.06, -0.06], "O3": [0.06, -0.06], "O4": [0.06, -0.06], "O10": [0.06, -0.06], "O11": [0.06, -0.06], "O12": [0.06, -0.06], "O13": [0.06, -0.06]}, "list_of_orders": [{"order": "the ground state's order (spins opposed in all of the Fe1–Fe2 pairs at 3.17 Å, none of the Fe2–Fe2 pairs at 4.83 Å and all at 6.65 Å)", "energy_meV_per_magnetic_atom": -4.8}, {"order": "spins opposed in all of the Fe1–Fe2 pairs at 3.17 Å, none of the Fe2–Fe2 pairs at 4.83 Å and none at 6.65 Å", "energy_meV_per_magnetic_atom": -4.8}, {"order": "spins opposed in all of the Fe1–Fe2 pairs at 3.17 Å, half of the Fe2–Fe2 pairs at 4.83 Å and half at 6.65 Å", "energy_meV_per_magnetic_atom": -3.8}, {"order": "parallel spins", "energy_meV_per_magnetic_atom": 0}]}, "ground_state": {"method": "r²SCAN+U", "program": "dft", "energy_above_hull_meV_per_atom": 0}, "notes_on_the_results": {"notes": ["By their coarse meshes of k-points, the list's energies can be several meV off.", "The crystal's relaxation moved far from the starting structure.", "Spins are opposed in all of the Fe1–Fe2 pairs at 3.19 Å. The spins form alternating (101) layers, 3.2 Å apart.", "This is the lowest state found from 52 collinear starts. The list's distances and energies, per Fe, are from rougher runs with fewer k-points, on the structure relaxed from parallel spins. With the two compared states relaxed and with the full k-points, this state lies 5.3 meV per Fe below parallel spins. The list leaves out further states, from −3.6 up."]}}